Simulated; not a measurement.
{"material": "amorphous SiO₂/largely crystalline HfO₂ with an oxide layer of 50% In and 50% Li, at 3.6×10¹⁴ cations/cm²", "family": "thinner and thicker dipole layers between amorphous silica and largely crystalline hafnia", "design": {"dopant": "Li", "codopant": "In", "share": 50, "cations": 4}, "added_cations_1e14_per_cm2": {"In": 1.81, "Li": 1.81}, "method": "Learned potentials made this structure. NEP89 quenched the two films, and PET-MAD relaxed them, and then, with every mass set to 25 u, melted the middle of the stack at 5000 K, held it at 3200 K for 4.5 ps, cooled it to 1400 K in 9 ps and then to 100 K, and relaxed it. r²SCAN at 500 eV (PAW, Γ point, dipole correction) then relaxed it for up to 12 steps, towards 0.12 eV/Å. Atoms tagged 0 stayed where the potentials put them, and those tagged 2 moved as one body. The undoped stacks' and crystalline oxides' values were calculated beforehand in the DFT code, with the same PAW files. A threshold shift is the vacuum step of a blank, which is the same stack with a layer of HfO₂, less this stack's. The blank's layer has as many cations as this one. What HSE06 adds to the blank is taken from a blank with eight. No cell was tested for whether bonds still join the silica to the hafnia.", "check_against_measurements": "At this dose the method failed its check. With La, Al and Y, mean shifts from the blank were 0.165 V off, where predicting no shift gives 0.166, though the three came out in the measured order. From the stack with no layer, which wasn't the check's zero, they were 0.05 V off. The measured values were interpolated or scaled from other doses, and the other elements and quantities are unchecked at this one. No measured shift was compared for In. No measured shift was compared for Li.", "limits": "There is no silicon channel, gate metal or fixed charge, and the layer was put at the interface by hand. The potentials have no explicit long-range electrostatics. PET-MAD's energies favour large dipoles more than r²SCAN's do, so it probably exaggerates differences between layers. The slab's free faces can set its gap. The melt's height is fixed by an assumed volume for each oxide, which the added thickness mostly repeats.", "note": "This is one small glass. Its step scatters from glass to glass by 0.6 to 1.2 V, depending on the layer, so only the mean of many is a prediction. A state's shares are as the DFT code divides it among the atoms, and another division would give other shares.", "zero_of_the_shifts": "The blank only adds HfO₂ to HfO₂, which should shift nothing, yet its vacuum step lies 0.21 ± 0.05 V from that of the stack with no layer, for an unknown cause. So the zero of these shifts is unsure by about that much, and those from the blank were mostly more negative than the measured ones.", "threshold_shift_of_all_cells_V": {"mean": -0.477, "standard_error": 0.083, "cells": 128, "mean_from_the_stack_with_no_layer": -0.264}, "r2SCAN": {"vacuum_step_hafnia_less_silica_eV": -2.116, "slab_gap_eV": 2.514, "highest_filled_state_shares": {"O": 0.93, "Si": 0.04, "Hf": 0.0, "In": 0.0, "Li": 0.02}, "lowest_empty_state_shares": {"O": 0.54, "Si": 0.04, "Hf": 0.07, "In": 0.33, "Li": 0.02}, "threshold_shift_V": 0.41, "largest_force_left_eV_per_angstrom": 0.103, "dopants": {"In": {"effective_coordination_number": 4.6, "oxygen_bond_angstrom": 2.102, "share_of_its_oxygens_on_Si": 0.62, "share_of_its_oxygens_on_Hf": 0.5}, "Li": {"effective_coordination_number": 2.65, "oxygen_bond_angstrom": 1.918, "share_of_its_oxygens_on_Si": 0.4, "share_of_its_oxygens_on_Hf": 0.8}}, "Si_O_Si_bridges": 42, "oxygens_on_one_Si": 12, "O_O_bonds": 0}, "structure_from_the_learned_potentials": {"cell_angstrom": [10.5, 10.5, 27.0], "elements": "O O O O O Si Si O Si Si Si Si O O O O O O Si O O O Si O Si Si O Si Si O O O O O O Si O O O O Si O O O O Si Si Si O O O Si Si Si O O O O O O O Si O O O Si O O Si Si O O Hf Hf O Hf Hf O Hf O O O O O Hf O O O O Hf O O Hf Hf Hf Hf Hf O Hf O O Hf Hf O O O O O O O O Hf O O Hf O Hf O O O O O Hf O O Hf O O O O O Hf O O O O Hf O Hf O O O Hf O In Li O Li In O O O", "tags": "11100010101011010011110001001100010111001110101101010011110111000111000021212112221112111112212111112221211122222222222121111112212221112112122211111111", "positions_angstrom": [[7.26, 0.687, 9.639], [1.949, 0.059, 10.668], [10.224, 7.778, 12.01], [3.056, 2.138, 5.194], [9.836, 2.84, 7.486], [6.588, 8.017, 8.443], [9.31, 9.092, 12.038], [6.633, 6.939, 7.239], [2.399, 9.234, 9.822], [5.746, 5.693, 6.751], [5.191, 3.664, 11.14], [9.728, 3.36, 5.932], [9.212, 9.725, 10.55], [8.09, 9.126, 16.07], [7.892, 8.933, 8.288], [2.294, 2.861, 10.745], [4.562, 0.267, 6.361], [6.863, 2.815, 7.426], [6.56, 6.332, 11.17], [2.636, 3.657, 14.404], [5.423, 9.521, 12.242], [6.651, 7.292, 9.876], [1.737, 2.535, 6.027], [1.404, 1.349, 7.103], [3.181, 6.99, 6.606], [1.833, 6.565, 9.102], [0.522, 5.616, 8.436], [4.098, 9.515, 7.228], [1.338, 1.554, 10.847], [5.888, 1.811, 18.265], [2.936, 9.624, 8.379], [5.341, 8.984, 8.117], [10.031, 4.957, 6.057], [0.763, 1.687, 12.392], [1.696, 6.51, 6.205], [2.283, 4.383, 11.333], [3.59, 8.557, 10.655], [3.396, 8.141, 13.272], [3.284, 7.019, 8.241], [5.412, 4.876, 8.112], [6.009, 1.068, 15.6], [0.322, 1.772, 9.64], [6.166, 4.838, 10.715], [1.871, 3.975, 6.796], [3.842, 4.394, 11.909], [6.883, 3.196, 5.832], [4.131, 7.808, 14.679], [0.583, 0.639, 13.676], [3.531, 8.483, 6.105], [5.736, 8.051, 14.419], [0.426, 2.668, 5.071], [4.394, 8.273, 11.984], [5.512, 3.273, 8.226], [0.095, 1.511, 8.059], [1.309, 8.023, 9.603], [7.848, 6.113, 12.058], [2.328, 5.587, 10.273], [10.102, 10.016, 13.144], [6.562, 4.777, 5.702], [6.334, 0.062, 14.394], [5.548, 2.72, 12.379], [8.408, 10.248, 9.136], [9.449, 0.382, 7.961], [4.343, 6.039, 6.026], [8.344, 2.953, 5.224], [6.444, 9.234, 13.516], [5.15, 2.798, 9.763], [5.257, 6.918, 11.952], [0.892, 5.282, 6.897], [4.426, 1.811, 5.984], [4.299, 2.592, 7.408], [5.72, 2.302, 5.136], [7.686, 1.845, 21.498], [0.67, 2.888, 17.9], [2.434, 0.701, 21.918], [0.708, 8.082, 17.731], [4.186, 1.852, 21.498], [5.952, 9.342, 18.262], [9.298, 0.089, 16.473], [2.431, 5.955, 21.926], [0.683, 3.105, 19.919], [9.434, 8.395, 21.867], [9.473, 7.016, 17.99], [0.661, 9.629, 16.334], [4.234, 2.712, 17.829], [5.938, 0.701, 21.921], [3.71, 8.855, 15.885], [7.795, 4.013, 16.299], [2.295, 1.732, 17.388], [4.585, 3.702, 14.009], [2.03, 0.322, 14.311], [0.681, 5.63, 20.111], [4.181, 7.105, 21.496], [2.561, 0.056, 16.233], [9.434, 9.763, 20.389], [6.112, 5.286, 16.4], [7.638, 8.089, 17.666], [7.765, 6.517, 16.255], [9.454, 5.473, 16.572], [0.709, 6.599, 16.212], [9.431, 5.953, 21.929], [0.683, 1.848, 21.499], [5.935, 9.766, 20.393], [6.035, 4.283, 18.242], [5.933, 5.957, 21.925], [2.58, 6.948, 17.851], [9.532, 4.849, 14.329], [2.408, 4.198, 18.277], [7.686, 0.38, 20.101], [5.933, 3.143, 21.873], [9.434, 3.14, 21.881], [2.433, 9.769, 20.389], [2.43, 8.396, 21.862], [0.683, 8.356, 19.909], [7.684, 7.102, 21.498], [0.683, 0.383, 20.103], [9.433, 4.512, 20.406], [7.693, 3.103, 19.92], [5.93, 8.397, 21.868], [7.439, 1.154, 16.417], [4.184, 8.357, 19.91], [0.706, 4.072, 16.285], [2.422, 5.396, 16.533], [5.657, 6.946, 17.469], [7.861, 8.918, 12.83], [7.604, 2.728, 17.861], [2.514, 9.546, 18.174], [7.688, 8.352, 19.911], [4.182, 5.629, 20.113], [4.231, 4.156, 16.398], [4.187, 0.383, 20.105], [5.934, 4.517, 20.403], [2.435, 3.142, 21.873], [9.539, 1.724, 17.728], [9.502, 4.269, 18.272], [5.916, 5.073, 14.394], [0.682, 7.104, 21.495], [0.992, 4.64, 12.297], [4.252, 8.284, 17.877], [9.432, 0.696, 21.919], [9.394, 9.543, 18.244], [7.685, 5.629, 20.112], [2.431, 4.516, 20.402], [4.185, 3.105, 19.916], [0.63, 3.483, 14.177], [6.067, 0.905, 10.913], [4.517, 0.885, 16.319], [7.627, 4.147, 14.29], [9.771, 5.974, 12.614], [10.288, 1.528, 14.822], [5.829, 2.528, 14.988], [3.692, 6.384, 15.26]]}, "structure_after_r2SCAN": {"cell_angstrom": [10.5, 10.5, 27.0], "elements": "O O O O O Si Si O Si Si Si Si O O O O O O Si O O O Si O Si Si O Si Si O O O O O O Si O O O O Si O O O O Si Si Si O O O Si Si Si O O O O O O O Si O O O Si O O Si Si O O Hf Hf O Hf Hf O Hf O O O O O Hf O O O O Hf O O Hf Hf Hf Hf Hf O Hf O O Hf Hf O O O O O O O O Hf O O Hf O Hf O O O O O Hf O O Hf O O O O O Hf O O O O Hf O Hf O O O Hf O In Li O Li In O O O", "tags": "11100010101011010011110001001100010111001110101101010011110111000111000021212112221112111112212111112221211122222222222121111112212221112112122211111111", "positions_angstrom": [[7.471, 0.586, 9.876], [2.106, 0.055, 10.665], [10.558, 7.624, 11.99], [3.056, 2.138, 5.194], [9.836, 2.84, 7.486], [6.588, 8.017, 8.443], [9.725, 8.99, 11.922], [6.633, 6.939, 7.239], [2.521, 9.198, 9.852], [5.746, 5.693, 6.751], [5.36, 3.565, 11.114], [9.728, 3.36, 5.932], [9.523, 9.55, 10.418], [8.575, 9.042, 15.942], [7.892, 8.933, 8.288], [2.468, 2.853, 10.544], [4.562, 0.267, 6.361], [6.863, 2.815, 7.426], [6.713, 6.248, 11.105], [2.984, 4.042, 14.446], [5.797, 9.359, 12.129], [6.638, 7.228, 9.829], [1.737, 2.535, 6.027], [1.404, 1.349, 7.103], [3.181, 6.99, 6.606], [1.866, 6.549, 9.098], [0.522, 5.616, 8.436], [4.098, 9.515, 7.228], [1.52, 1.56, 10.761], [6.405, 1.683, 18.157], [2.936, 9.624, 8.379], [5.341, 8.984, 8.117], [10.031, 4.957, 6.057], [1.117, 1.74, 12.375], [1.696, 6.51, 6.205], [2.486, 4.337, 11.22], [3.737, 8.566, 10.702], [3.779, 8.102, 13.331], [3.284, 7.019, 8.241], [5.412, 4.876, 8.112], [6.499, 1.026, 15.442], [0.389, 1.731, 9.646], [6.42, 4.699, 10.757], [1.871, 3.975, 6.796], [4.022, 4.306, 11.844], [6.883, 3.196, 5.832], [4.66, 7.749, 14.642], [1.019, 0.572, 13.575], [3.531, 8.483, 6.105], [6.242, 7.944, 14.295], [0.426, 2.668, 5.071], [4.648, 8.197, 11.944], [5.512, 3.273, 8.226], [0.095, 1.511, 8.059], [1.416, 7.998, 9.674], [8.078, 6.245, 11.886], [2.481, 5.551, 10.19], [10.65, 9.93, 12.916], [6.562, 4.777, 5.702], [6.697, -0.014, 14.244], [5.692, 2.571, 12.32], [8.527, 10.169, 9.176], [9.449, 0.382, 7.961], [4.343, 6.039, 6.026], [8.344, 2.953, 5.224], [6.866, 9.154, 13.385], [5.234, 2.748, 9.735], [5.387, 6.767, 11.908], [0.892, 5.282, 6.897], [4.426, 1.811, 5.984], [4.299, 2.592, 7.408], [5.72, 2.302, 5.136], [8.196, 1.743, 21.369], [1.145, 2.774, 17.779], [2.943, 0.599, 21.788], [1.238, 7.944, 17.59], [4.695, 1.75, 21.369], [6.447, 9.247, 18.136], [9.798, -0.016, 16.35], [2.94, 5.853, 21.796], [1.193, 3.003, 19.79], [9.943, 8.293, 21.738], [9.985, 6.912, 17.848], [1.178, 9.502, 16.204], [4.76, 2.589, 17.713], [6.448, 0.599, 21.792], [4.289, 8.843, 15.812], [8.234, 3.929, 16.231], [2.773, 1.629, 17.277], [4.989, 3.667, 14.002], [2.49, 0.352, 14.218], [1.191, 5.528, 19.982], [4.691, 7.003, 21.366], [3.052, -0.027, 16.133], [9.944, 9.66, 20.26], [6.577, 5.23, 16.297], [8.143, 8.007, 17.549], [8.234, 6.434, 16.134], [9.91, 5.365, 16.452], [1.201, 6.448, 16.06], [9.941, 5.851, 21.799], [1.192, 1.746, 21.369], [6.444, 9.664, 20.263], [6.47, 4.162, 18.116], [6.443, 5.855, 21.796], [3.062, 6.854, 17.697], [9.84, 4.686, 14.243], [2.892, 4.11, 18.102], [8.196, 0.278, 19.971], [6.442, 3.041, 21.743], [9.944, 3.038, 21.752], [2.942, 9.667, 20.26], [2.94, 8.294, 21.732], [1.192, 8.254, 19.779], [8.194, 7.0, 21.368], [1.192, 0.281, 19.974], [9.943, 4.41, 20.277], [8.202, 3.001, 19.79], [6.439, 8.295, 21.738], [7.934, 1.074, 16.25], [4.694, 8.255, 19.78], [1.085, 3.912, 16.154], [2.876, 5.224, 16.323], [6.214, 6.823, 17.486], [8.314, 8.947, 12.768], [8.107, 2.606, 17.746], [3.028, 9.454, 18.058], [8.198, 8.25, 19.782], [4.692, 5.527, 19.983], [4.763, 3.958, 16.212], [4.696, 0.281, 19.976], [6.443, 4.415, 20.274], [2.945, 3.04, 21.744], [10.021, 1.607, 17.623], [9.99, 4.165, 18.163], [6.376, 4.961, 14.254], [1.191, 7.002, 21.366], [1.216, 4.558, 12.21], [4.751, 8.131, 17.764], [9.942, 0.594, 21.79], [9.882, 9.44, 18.121], [8.195, 5.527, 19.982], [2.94, 4.414, 20.272], [4.695, 3.003, 19.787], [1.028, 3.424, 14.05], [6.277, 0.802, 11.143], [4.996, 0.916, 16.158], [7.973, 3.715, 14.336], [9.926, 5.864, 12.572], [10.681, 1.368, 14.75], [6.412, 2.475, 14.782], [4.374, 6.34, 15.351]]}, "run_times": ["melt and quench of 2 cells with the learned potential PET-MAD, 64 runs (152 atoms): 3,425 to 6,943 s each on 4 vCPUs (AMD EPYC, Intel Xeon).", "r²SCAN relaxation, 128 runs (152 atoms): 103 to 882 s each on 16 vCPUs (AMD EPYC, Intel Xeon).", "HSE06 single point, 4 runs (152 atoms): 341 to 690 s each on 16 vCPUs (AMD EPYC, Intel Xeon)."]}